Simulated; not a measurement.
{"material": "amorphous Al₇₈La₂₂ oxide", "nominal_atomic_percent": {"Al": 31.2, "La": 8.8, "O": 60.0}, "how_its_cells_were_made": "The learned potential PET-MAD-S 1.6 cooled 6 melts of about 100 atoms (starting temperature 3400 to 4200 K) at 74 to 92 K/ps, with its pressure corrected to DFT's, to 45% of their starting temperature, and then to 300 K in a few ps. VASP, in r²SCAN+rVV10 without spin, then relaxed each glass's atoms and volume at 0 K. Springs kept the hot anions from pairing. So fast a quench leaves more disorder than a real glass has, and the composition may really crystallise or unmix.", "cell": "Number 4 of 6. One cell's values scatter about the glass's.", "atoms_in_the_cell": {"Al": 32, "La": 8, "O": 60}, "structure": {"method": "A learned potential's quench, last relaxed in r²SCAN+rVV10 by our DFT code.", "cubic_cell_side_angstrom": 10.678, "positions_angstrom": {"Al": [[10.17, 9.35, 4.29], [1.16, 0.09, 6.57], [7.9, 8.68, 8.65], [6.08, 1.02, 9.47], [0.88, 10.24, 1.74], [3.7, 5.16, 2.21], [0.98, 6.91, 2.79], [5.23, 2.76, 1.19], [2.8, 6.87, 9.16], [4.68, 5.55, 7.17], [2.2, 5.1, 4.84], [0.57, 2.44, 5.06], [6.12, 6.88, 9.34], [10.19, 9.85, 9.21], [5.87, 1.58, 4.21], [9.79, 2.97, 10.37], [6.0, 4.74, 4.53], [8.57, 3.41, 4.42], [0.14, 6.83, 8.12], [1.52, 4.08, 9.06], [6.15, 6.86, 2.5], [6.21, 9.34, 0.7], [3.53, 8.27, 1.47], [4.03, 3.7, 9.58], [10.29, 4.76, 6.51], [10.54, 5.55, 0.44], [7.44, 4.87, 0.83], [5.45, 10.1, 6.93], [8.81, 7.72, 1.99], [5.33, 9.18, 4.09], [0.91, 8.04, 0.23], [4.0, 0.19, 2.3]], "La": [[2.86, 0.14, 9.48], [7.84, 7.44, 5.78], [8.25, 0.78, 2.1], [3.72, 2.31, 6.36], [8.4, 0.83, 6.82], [7.51, 4.08, 8.23], [1.3, 2.89, 2.18], [2.7, 8.14, 5.79]], "O": [[4.95, 4.05, 8.06], [6.63, 8.46, 9.9], [1.8, 7.44, 7.79], [10.01, 7.31, 0.79], [0.48, 5.36, 2.07], [4.88, 2.18, 10.19], [7.67, 6.34, 1.81], [7.05, 9.37, 7.21], [2.28, 0.62, 1.66], [0.0, 1.35, 6.26], [4.98, 10.6, 8.57], [2.91, 5.12, 9.36], [2.89, 6.65, 1.93], [6.41, 7.83, 3.89], [9.02, 4.61, 0.09], [2.72, 8.21, 10.37], [9.94, 6.47, 6.53], [5.23, 5.46, 3.05], [3.75, 9.22, 3.19], [4.38, 9.96, 0.81], [5.89, 10.64, 3.34], [0.88, 9.5, 5.37], [0.87, 6.53, 9.9], [0.31, 4.91, 8.11], [1.6, 6.67, 4.4], [8.95, 3.68, 6.17], [7.77, 9.1, 1.69], [7.63, 1.92, 4.21], [2.9, 0.12, 6.91], [2.13, 1.88, 4.61], [7.45, 6.88, 8.15], [2.75, 4.31, 3.4], [0.4, 9.77, 0.06], [3.32, 5.48, 6.1], [6.78, 1.92, 8.17], [0.68, 3.85, 10.58], [9.95, 7.77, 3.4], [10.14, 2.86, 3.76], [5.29, 3.18, 4.82], [3.98, 4.03, 0.86], [4.65, 1.84, 2.55], [1.45, 8.53, 1.93], [4.55, 6.87, 8.42], [6.36, 5.36, 10.19], [10.02, 1.81, 0.95], [9.75, 8.19, 8.68], [6.69, 0.39, 0.31], [9.24, 2.67, 8.8], [8.76, 9.62, 5.23], [0.97, 4.1, 5.62], [5.28, 7.76, 1.31], [7.68, 4.83, 4.08], [6.88, 3.3, 1.37], [0.78, 10.47, 8.26], [4.87, 8.91, 5.77], [2.6, 2.68, 8.82], [5.55, 0.83, 5.84], [10.35, 10.48, 2.93], [8.58, 10.36, 8.99], [6.05, 5.63, 6.07]]}}, "density": {"method": "The volume that VASP's r²SCAN+rVV10 gave after the learned potential's quench.", "known_error": "It was 4% from the measured density (root mean square) in 45 oxide glasses and dense films.", "g_per_cm3": 4.0}, "thermal_conductivity": {"method": "Calculated by the harmonic theory of Allen and Feldman, in r²SCAN+rVV10 without spin, by our plane-wave PAW DFT code. That relaxed the cell's atoms again at its volume, to 0.003 eV/Å, and found its force constants by perturbation theory, at 500 eV and Γ. They were interpolated to 4×4×4 wavevectors, with the long-ranged forces of the Born charges. A mode's diffusivity sums its couplings to the others by the heat flux, and we gave that sum's delta function a Gaussian's standard deviation of 1.4 meV, which is four spacings of the lower half of the modes. The modes have Bose–Einstein statistics, and the structure is frozen at every temperature. Anharmonicity, the long free paths of sound waves, any electrons' heat and a film's interfaces are left out.", "known_error": "It usually reads low, and it failed its check on films. For about 55 bulk oxide glasses at room temperature, it gave a median 0.8 of the measured value, and 0.65 to 1.1 for eight in ten. About a quarter of those were measured as diffusivities, which we multiplied by our own heat capacities. For 19 oxide and nitride films the median was 0.8 too, but that range was 0.5 to 1.6, and it predicted the changes between one laboratory's films no better than assuming none. In–Zn and In–Ga–Zn oxides read 0.45 to 0.75, and no oxide of Hf or Zr could be checked. Other temperatures are nearly unchecked, and the cold values can be much lower still, as Si₃N₄'s was at 100 K.", "at_300_k_w_per_m_k": 1.08, "along_x_y_and_z_at_300_k_w_per_m_k": [1.15, 1.05, 1.03], "by_temperature_w_per_m_k": {"100 K": 0.456, "150 K": 0.688, "200 K": 0.861, "250 K": 0.986, "300 K": 1.08, "400 K": 1.2, "500 K": 1.26, "600 K": 1.31}}, "dielectric_response": {"method": "Perturbation theory in r²SCAN+rVV10 by our DFT code, on a shifted 2×2×2 mesh, with the ions' part from the harmonic modes at Γ. One soft mode can dominate that part in a cell.", "known_error": "These weren't themselves checked against measurements. In 356 oxide cells both constants were a median 2% above those of a method in VASP, whose static constant erred by about 25% against measured oxides. That one was 1.6 to 1.8 times too high for five of nine films with much La or Zr, and only 0.4 to 0.6 of the four highest measured constants, those of Nb₂O₅, SrTa₂O₆, LaLuO₃ and a bismuth borate.", "electronic_dielectric_constant": 3.14, "static_dielectric_constant": 12.5, "mean_born_charges_e": {"Al": 2.71, "La": 3.98, "O": -1.98}}, "run_times": ["r²SCAN+rVV10 relaxation, perturbation theory with a field and Allen–Feldman sums in our DFT code (100 atoms): 421 s on 16 vCPUs (AMD EPYC)."]}